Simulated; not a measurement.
{"formula": "YbPt", "space_group": "Pnma", "property": "magnetic ground state among collinear orders", "method": {"name": "r²SCAN", "program": "dft", "known_error": "On compounds of Ce, Yb and the actinides in our tests, it told rightly whether a magnet has a net moment or is an antiferromagnet in 29 of 41, and gave moments to 30 of 43 that have no magnetic order."}, "notes": ["The moments are spins alone, and a site's is that within a sphere whose radius is about 0.4 of its atom's shortest bond.", "The values with spin–orbit coupling rest on a further run, with no atom moved and the spins started along c. All the others leave it out.", "A real form can lie above another if it is made at high pressure or temperature. DFT can also misrank two forms, as r²SCAN puts rutile above anatase, and hcp Co above bcc.", "r²SCAN binds trivalent Yb too weakly, by about 0.6 eV for each Yb atom beyond its usual error, and divalent YbCl₂ by 0.4, in our tests against measurement. It also puts Yb's filled 4f levels too high, which narrows the gap of a compound of divalent Yb or closes it.", "r²SCAN can give a metal moments that are too large, or that the real one lacks, and can choose the wrong order."], "caution": "Some of these results are doubtful; see the notes after them.", "structure": {"cell": {"a": 7.158, "b": 4.333, "c": 5.603}, "sites": [["Yb", "4c", 0.1807, 0.25, 0.1364], ["Pt", "4c", 0.0412, 0.25, 0.6508]], "relaxed_in": "r²SCAN", "starting_structure": "a measured one from the Crystallography Open Database"}, "values": {"magnetic_order": "antiferromagnetic", "kind_of_order_is_decided_in_this_method": false, "net_moment_μB_per_formula_unit": 0.0, "site_moments_μB": {"Yb": [0.41, -0.41]}, "with_spin_orbit": {"sizes_of_spin_moments_μB": {"Yb": 0.28}}, "without_it_on_the_same_k_points": {"sizes_of_spin_moments_μB": {"Yb": 0.41}}, "list_of_orders": [{"order": "the ground state's order (spins opposed in half of the Yb–Yb pairs at 3.68 Å, half at 3.70 Å, all at 3.80 Å and half at 5.61 Å)", "energy_meV_per_magnetic_atom": -1.2}, {"order": "spins opposed in all of the Yb–Yb pairs at 3.68 Å, none at 3.70 Å, all at 3.80 Å and half at 5.61 Å", "energy_meV_per_magnetic_atom": -0.9}, {"order": "spins opposed in half of the Yb–Yb pairs at 3.68 Å, half at 3.70 Å, half at 3.80 Å and 3/4 at 5.61 Å", "energy_meV_per_magnetic_atom": -0.8}, {"order": "spins opposed in none of the Yb–Yb pairs at 3.68 Å, all at 3.70 Å, all at 3.80 Å and half at 5.61 Å", "energy_meV_per_magnetic_atom": -0.5}, {"order": "parallel spins", "energy_meV_per_magnetic_atom": 0}]}, "ground_state": {"method": "r²SCAN", "program": "dft", "energy_above_hull_meV_per_atom": 7}, "notes_on_the_results": {"notes": ["By their coarse meshes of k-points, the list's energies can be several meV off.", "Its volume ends 5% larger than in the measured structure from which it began, which is beyond the usual error.", "The crystal lies 7 meV per atom above another structure of this formula, one built by analogy with a form of CePt, in space group Cmcm.", "The magnetic order is undecided, since the lowest states are too close to rank with confidence. One of them has a net moment of 0.4 μB per formula unit, and the values are for another. Spins are opposed in half of the Yb–Yb pairs at 3.68 Å and in half at 3.70 Å.", "This is the lowest state found from 15 collinear starts. The list's distances and energies, per Yb, are from rougher runs with fewer k-points, on the structure relaxed from parallel spins. With the full k-points, and relaxed only where that promised a gain, this state lies 0.9 meV per Yb below parallel spins. Relaxing this order promised next to no gain, so its structure is the one to which the parallel start relaxed. The list leaves out further states, from −0.1 up."]}}